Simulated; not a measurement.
{"formula": "BaCaTiO4", "space_group": "P2_1/m", "property": "electronic permittivity and Born charges", "method": {"name": "HSE06 perturbation theory, with the ions held, on the structure from r²SCAN", "program": "dft", "known_error": "In our tests of HSE06 on 19 crystals without moments, the electronic permittivity was typically 2% from the measured one, and at worst 35% too low."}, "notes": ["The indices and the reflectance, at normal incidence, hold well below the gap and above the vibrations, and the polarisability is by Clausius and Mossotti's relation. A single permittivity is a mean over directions, and the single index and the reflectance follow from the mean electronic permittivity. The principal indices are listed lowest first, and the birefringence is their spread.", "Tensors have x along a and y in the plane of a and b, and a Born tensor is that of the atom at its site's listed position, with a row for each direction of the field. An element's sites are numbered in the structure's order.", "The remaining notes are on the crystal's structure and ground state.", "In a wide-gap oxide of Ti, V, Nb, Ta, Mo or W, the gap in r²SCAN is typically 0 to 15% below the measured edge of absorption, by our tests."], "caution": "Some of these results are doubtful; see the notes after them.", "values": {"electronic_permittivity": 3.21, "refractive_index": 1.79, "principal_refractive_indices": [1.756, 1.805, 1.815], "birefringence": 0.059, "reflectance_below_the_gap": 0.081, "electronic_polarisability_Å3_per_formula_unit": 11.9, "electronic_permittivity_tensor": [[3.26, 0, 0.01], [0, 3.08, 0], [0.01, 0, 3.29]], "born_charges_e": [{"site": "Ba", "mean": 2.77, "tensor": [[2.4, 0, 0.09], [0, 2.33, 0], [-0.17, 0, 3.57]]}, {"site": "Ca", "mean": 2.27, "tensor": [[2.58, 0, -0.46], [0, 2.26, 0], [-0.09, 0, 1.97]]}, {"site": "Ti", "mean": 3.28, "tensor": [[3.71, 0, 0.34], [0, 3.13, 0], [0.36, 0, 3.02]]}, {"site": "O1", "mean": -2.09, "tensor": [[-2.71, 0, 0.89], [0, -1.41, 0], [1.13, 0, -2.15]]}, {"site": "O2", "mean": -2.08, "tensor": [[-1.68, 0, -0.82], [0, -1.41, 0], [-0.91, 0, -3.15]]}, {"site": "O3", "mean": -2.08, "tensor": [[-2.14, 0.46, -0.02], [0.38, -2.45, 0.01], [-0.16, 0.06, -1.63]]}]}, "structure": {"cell": {"a": 5.854, "b": 5.942, "c": 7.116, "beta": 108.02}, "sites": [["Ba", "2e", 0.2229, 0.25, 0.4374], ["Ca", "2e", 0.3132, 0.25, 0.9643], ["Ti", "2e", 0.7648, 0.25, 0.831], ["O", "2e", 0.9528, 0.25, 0.6696], ["O", "2e", 0.9672, 0.25, 0.0759], ["O", "4f", 0.4497, 0.5173, 0.2122]], "relaxed_in": "r²SCAN", "starting_structure": "a calculated one from the Alexandria database"}, "ground_state": {"method": "r²SCAN", "program": "dft", "energy_above_hull_meV_per_atom": 98, "magnetic_order": "none"}, "notes_on_the_results": {"notes": ["The structure's stability wasn't tested in HSE06. In r²SCAN a vibration at Γ is imaginary, at 42i cm⁻¹."]}, "run_times": {"this_property": ["HSE06 single point (14 atoms, 12 k-points): 31 s on 16 vCPUs (Intel Xeon).", "HSE06 DFPT permittivity and Born charges with their ground state (14 atoms, 12 k-points, further k-points of its own for the field's response): 49 s on 16 vCPUs (Intel Xeon).", "Together these used 21 vCPU-minutes."]}}